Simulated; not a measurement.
{"formula": "CuCdAlTe3", "space_group": "Cm", "property": "point defect", "of": {"defect": "V on Cu's site"}, "method": {"name": "r²SCAN+rVV10 supercell at one k-point, searched from several starting structures in PBEsol, corrected for its size, and set against HSE06's band edges", "program": "VASP 6.6.1, with our DFT code for the band edges and the permittivity, and pydefect 0.10.1 for the correction", "known_error": "Twenty-nine levels of Ti to Cu, nearly all in tetrahedral semiconductors, were 0.2 eV from measured ones on average, but both in gaps of over 3.5 eV were 0.8 too high; formation energies were 0.5 eV off for Schottky and Frenkel pairs, nearly all in halides, and a like calculation of neutral oxygen vacancies was 0.8 eV off."}, "notes": ["Charges from +4 to −2 were calculated, in a supercell of 48 atoms whose images lie 10.7 Å apart. There, at one mean-value k-point, away from Γ, VASP relaxed 39 defect structures with PBEsol, and then, with r²SCAN+rVV10, the best at each charge that the defect held. A relaxation stops, often at its first step in the second functional, once it is predicted to gain under 4 meV more in the first or 8 meV in the second, and that gain is counted. One that runs out of steps may have up to 50 meV left. The size correction (after Kumagai and Oba) uses a static permittivity of 10.5 to 10.7 by axis.", "Where V has a partly filled d or f shell, its levels are less sure, since r²SCAN misplaces such a shell.", "Only the nearest neighbours are listed, so longer bonds may be left out.", "The remaining notes are on the crystal's structure and ground state.", "r²SCAN+rVV10 puts Cu's and Ag's filled d levels too high, so such a compound's gap is typically 0.6 to 1.1 eV too narrow, and can close."], "caution": "Some of these results are doubtful; see the notes after them.", "structure": {"cell": {"a": 14.451, "b": 4.342, "c": 6.21, "beta": 115.33}, "sites": [["Cu", "2a", 0, 0, 0], ["Cd", "2a", 0.3326, 0, 0.3168], ["Al", "2a", 0.6598, 0, 0.6341], ["Te", "2a", 0.1513, 0, 0.8802], ["Te", "2a", 0.5046, 0, 0.2199], ["Te", "2a", 0.8347, 0, 0.606]], "relaxed_in": "r²SCAN+rVV10", "starting_structure": "a calculated one, made by putting other elements into a structure from the Materials Project or the Crystallography Open Database and relaxing it with the learned potential PET-OMat"}, "values": {"host_band_gap_eV": 1.51, "stable_charges": [1, 0], "transition_levels": [{"charges": "+1/0", "above_valence_band_eV": 1.16, "below_conduction_band_eV": 0.35}], "formation_energy_with_fermi_level_at_valence_band_top_eV": {"+2": 1.2, "+1": 1.06, "0": 2.22, "-1": 4.09}, "formation_energy_with_fermi_level_in_mid_gap_eV": 1.82, "growth_for_these_energies": {"favours_the_defect": "most", "chemical_potentials_from_elements_at_0_K_eV": {"V": -0.97, "Cu": 0.0}, "in_equilibrium_with": ["the phases into which the crystal would decompose, in its place", "elemental Cu", "solid CdTe from the Materials Project", "solid CuAlTe₂ from the Materials Project", "solid VTe₂ (structure by analogy)", "solid CdAl₂Te₄ from the Materials Project"]}, "unpaired_electrons": {"+1": 3, "0": 4}, "capture_of_a_carrier": {"charge_before": 0, "captures": "hole", "zero_phonon_line_eV": 1.16, "relaxation_energy_eV": 0.13, "mean_phonon_energy_meV": null, "huang_rhys_factor": null, "classical_barrier_to_nonradiative_capture_eV": null, "emission_peak_if_radiative_eV": 1.03, "emission_width_at_300_K_eV": 0.19}}, "ground_state": {"method": "r²SCAN+rVV10", "program": "our DFT code", "energy_above_hull_meV_per_atom": 16, "magnetic_order": "none"}, "repeats": [{"of": "the study of a defect", "report": ["Where the record gives no value, any figure that this repeat has for it isn't a value either.", "With r²SCAN+rVV10, our DFT code recomputed the charge states that are stable or nearly so, on VASP's structures, with its own PAW files and elemental energies. The conditions of growth, the permittivity and HSE06's shift of the band edges weren't recomputed. Our DFT code's orbitals weren't examined, so VASP's runs decide which states count, and which of them move with a band edge. VASP's values are in brackets. Counting from the valence-band top, it has (+1/0) at 1.17 eV (1.16 eV). The defect's formation energy in mid-gap is 1.77 eV (1.82 eV), and its emission peaks at 1.04 eV (1.03 eV). The band is 0.19 eV wide (0.19 eV) at 300 K. The light is that of the transition that was picked from VASP's levels, and its relaxation is 0.13 eV (0.13 eV).", "VASP finds no acceptor level, and the states that our DFT code repeated give none.", "The repeat doesn't remove any doubt that the notes give."], "run_times": {"this_calculation": ["Our DFT code, r²SCAN+rVV10 single point, 5 runs (48 atoms, 1 k-point): from 34 s to 2.1 min (spin-polarised) on 4 vCPUs (AMD EPYC), summing to 6.8 min.", "pydefect, finite-size charge corrections, 3 runs: 2 s each on 4 vCPUs (Intel Xeon), summing to 6 s.", "Our DFT code, r²SCAN+rVV10 single point with band energies, 2 runs (6 atoms, 135 k-points): 15 s (bands at 4 k-points) and 19 s (bands at 26 k-points) on 4 vCPUs (AMD EPYC).", "Together these used 30 vCPU-minutes."]}}], "notes_on_the_results": {"notes": ["Aligned by the mean electrostatic potential, HSE06's valence-band top lies 0.43 eV below r²SCAN+rVV10's, and its conduction-band bottom 0.10 eV above r²SCAN+rVV10's, whose gap is 0.98 eV with the supercell's settings. These values leave out spin–orbit coupling, which narrows the ground state's gap by 0.10 eV. Unless it is said below, a deep level stays put while those edges move, so its depth changes by that edge's shift.", "No negative state was found to be stable in the gap (though the crossing (0/−1) lies only 0.36 eV inside the conduction band).", "At a charge of +1, with three unpaired electrons and 93% of the atoms' spin on one V, it has 4 Te at 2.71 to 2.75 Å, where Cu had 4 Te at 2.55 to 2.59 Å. At a charge of 0, with four unpaired electrons and 90% of the atoms' spin on one V, it has 4 Te at 2.69 to 2.72 Å, where Cu had 4 Te at 2.55 to 2.59 Å.", "These energies put the crystal 16 meV per atom above its competing phases of other formulas, which is within the functional's error, so it is taken as level with them, which narrows the chemical potentials' range or fixes them.", "At a charge of 0 the defect can capture a hole from the valence-band top, which frees 1.16 eV. The atoms then move, by 3.2 amu^½ Å in mass-weighted distance, and give 0.13 eV to phonons, so the emission peaks at 1.03 eV. Of that relaxation, 0.05 eV is the correction for the cell's size, mostly for the ions' polarisation beyond it. The motion and its forces are only those within the cell. They relax too little within the cell for the phonons' energy to be told from noise, but by a classical estimate the band is 0.19 eV wide at half its height at 300 K. As it came, that energy is 21 meV, for a Huang–Rhys factor of 6.0, which is only for information. The two states' parabolas cross 2.1 eV up, which is the classical barrier to capture without light. Any error in HSE06's gap passes into these energies. This isn't the light of a transition within V's own d or f shells, which wasn't calculated. With so little relaxation the barrier can't be told from noise either. In our tests in GaN, this method's emission peaks were 0.15 to 0.9 eV too low.", "With the Fermi level at the valence-band top, the formation energy is 3.56 eV at a charge of +4 and 6.58 eV at −2. By these runs those charges are never stable, and in a larger cell the defect may not keep them."]}, "run_times": {"this_property": ["Our DFT code, r²SCAN single point, 2 runs (6 atoms): 11 s (48 k-points) and 22 s (243 k-points) on 4 vCPUs (AMD EPYC).", "Our DFT code, r²SCAN single point with band energies, 3 runs (6 atoms): from 10 s (48 k-points, bands at 5 k-points) to 23 s (48 k-points, bands at 110 k-points) on 4 vCPUs (AMD EPYC), summing to 46 s.", "Our DFT code, HSE06 single point with band energies (6 atoms, 72 k-points, bands at 1 k-point): 59 s on 16 vCPUs (AMD EPYC).", "Our DFT code, r²SCAN DFPT Γ-point phonons, permittivity and Born charges with their ground state (6 atoms, 135 k-points, further k-points of its own for the field's response): 52 s on 16 vCPUs (AMD EPYC).", "pydefect, finite-size charge corrections, 40 runs: 2 to 4 s each on 4 vCPUs, summing to 88 s.", "Its runs, timed or not, include those on the perfect crystal, and any on an element, but not those behind its hull of competing phases."]}}